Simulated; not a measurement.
{"formula": "Ga4O3(BO3)2", "space_group": "C2/m", "property": "relaxed structure and formation energy", "method": {"name": "r²SCAN", "program": "dft", "known_error": "On oxides and halides in our tests, it missed measured formation enthalpies by 0.07 eV per atom and volumes by 1% on average. Its competing phases and elements may have used any of our builds. Put on one zero, their energies agreed within 0.13 meV per atom in nine of ten, but about one magnetic run in fifty ended in another state."}, "notes": ["A learned potential took the relaxation's first steps, and DFT finished it. No distortion of lower symmetry was looked for, except any that an order of spins or orbitals brings, so the crystal may be unstable against one.", "The hull is built from a list of measured and predicted phases of these elements, in the same method. Most of those were relaxed by a learned potential and then loosely by DFT, which in a few left the potential's cell as it was.", "A label such as Ga1 counts that element's sites, in the structure's order.", "The formation energy is relative to α-Ga, α-rhombohedral B and O₂ molecules.", "The relaxed crystal is itself among the listed phases, one from the Materials Project.", "The gap in r²SCAN is typically 20 to 30% too narrow, by our tests."], "structure": {"cell": {"a": 15.751, "b": 5.639, "c": 11.114, "beta": 133.93}, "sites": [["Ga", "4e", 0.25, 0.25, 0], ["Ga", "4f", 0.25, 0.25, 0.5], ["Ga", "4i", 0.0034, 0, 0.2655], ["Ga", "4i", 0.1314, 0, 0.1353], ["B", "4i", 0.2901, 0, 0.79], ["B", "4i", 0.4971, 0, 0.2983], ["O", "4i", 0.0038, 0, 0.9008], ["O", "4i", 0.1558, 0, 0.8711], ["O", "4i", 0.211, 0, 0.3665], ["O", "4i", 0.2737, 0, 0.6497], ["O", "4i", 0.3762, 0, 0.1646], ["O", "8j", 0.0629, 0.291, 0.3708], ["O", "8j", 0.2004, 0.2851, 0.1397]], "relaxed_in": "r²SCAN", "before_relaxation": {"source": "a calculated one from the Alexandria database", "space_group": "C2/m", "cell": {"a": 16, "b": 5.696, "c": 11.309, "beta": 134}, "sites": [["Ga", "4e", 0.25, 0.25, 0], ["Ga", "4f", 0.25, 0.25, 0.5], ["Ga", "4i", 0.0025, 0, 0.263], ["Ga", "4i", 0.1313, 0, 0.1359], ["B", "4i", 0.2902, 0, 0.7884], ["B", "4i", 0.4954, 0, 0.296], ["O", "4i", 0.0041, 0, 0.9018], ["O", "4i", 0.1565, 0, 0.8722], ["O", "4i", 0.21, 0, 0.3672], ["O", "4i", 0.2732, 0, 0.649], ["O", "4i", 0.3754, 0, 0.1632], ["O", "8j", 0.0606, 0.2917, 0.368], ["O", "8j", 0.2003, 0.286, 0.1417]]}}, "values": {"formation_energy_eV_per_atom": -2.181, "energy_above_hull_meV_per_atom": 76, "cohesive_energy_eV_per_atom": 5.47, "band_gap_eV": 4.12, "gap_is_direct": true, "least_direct_gap_eV": 4.12, "density_g_per_cm3": 4.15, "volume_Å3_per_atom": 11.85, "magnetic_order": "none", "dimensions_of_bonding": 3, "is_polar": false, "nearest_neighbours_Å": {"B–O": 1.38, "Ga–O": 1.77}, "neighbours": {"Ga1": "6 O (2 at 1.81, 2 at 2.06 and 2 at 2.18 Å, the nearest two 180° apart)", "Ga2": "6 O (2 at 1.82, 2 at 2.01 and 2 at 2.22 Å)", "Ga3": "5 O (4 at 1.77 to 1.85 and 1 at 2.62 Å)", "Ga4": "5 O at 1.87 to 1.93 Å [distorted GaO₅ trigonal bipyramid]", "B1 and B2": "3 O at 1.38 to 1.40 Å", "O1": "3 Ga (1 at 1.77, 1 at 1.87 and 1 at 1.89 Å)", "O2": "3 Ga (2 at 1.81 and 1 at 1.82 Å)", "O3": "4 Ga (2 at 1.82, 1 at 1.93 and 1 at 2.62 Å)", "O4 and O5": "1 B at 1.38 to 1.39 Å and 2 Ga at 2.01 to 2.06 Å", "O6 and O7": "1 B at 1.39 to 1.40 Å and 2 Ga (1 at 1.85 to 1.92 and 1 at 2.18 to 2.22 Å)"}, "shortest_distances_of_other_pairs_Å": {"Ga–Ga": 2.82, "Ga–B": 2.85}, "lowest_mixture_of_other_formulas": [{"formula": "GaBO3", "space_group": "R-3c", "share_of_atoms": 0.667, "formation_energy_eV_per_atom": -2.343, "structure_is_from": "the Materials Project"}, {"formula": "Ga2O3", "space_group": "C2/m", "share_of_atoms": 0.333, "formation_energy_eV_per_atom": -2.087, "structure_is_from": "the Materials Project"}], "energy_above_that_mixture_meV_per_atom": 76}, "measured": ["Measured: band gap 4.46 eV (powder, sol-gel synthesis).", "Measured: band gap 4.46 eV (powder, hydrothermal synthesis)."], "notes_on_the_results": {"notes": ["Through its 5 to 6 O, each Ga shares edges with 2 to 4 Ga, and corners with 2 to 5 Ga (Ga–O–Ga 112 to 133°) and 2 to 4 B. Through its 3 O, each B shares corners with 6 Ga.", "Another structure of this formula, one from the Materials Project in space group Cm, lies 45 meV per atom below the crystal. That structure has a formation energy of −2.226 eV per atom and 11.3 Å³ per atom, and is listed with 30 atoms in its primitive cell. On its own mesh of k-points, that structure's gap is 3.6 eV in r²SCAN.", "No moments survive from a start with parallel spins.", "The band gap is direct, at Γ. The valence bands are as high at the zone-boundary point k = (1, 0, −0.5), to within 0.01 eV. Here k is in the reciprocal axes of the conventional cell."]}, "run_times": {"relaxation_and_ground_state": ["The learned potential PET-MAD, first guess at the structure, which DFT may not use (30 atoms): 14 s on 4 vCPUs (AMD EPYC).", "r²SCAN single point, 2 runs (30 atoms): 11 s (24 k-points, spin-polarised) and 16 s (144 k-points) on 16 vCPUs (AMD EPYC).", "r²SCAN relaxation (30 atoms, 24 k-points, 6 steps): 11 s on 16 vCPUs (AMD EPYC).", "r²SCAN single point with band energies, 2 runs (30 atoms, 24 k-points): 10 s (bands at 21 k-points) and 13 s (bands at 64 k-points) on 16 vCPUs (AMD EPYC).", "Together these used 17 vCPU-minutes."]}}